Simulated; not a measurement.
{"material": "amorphous SiO₂/largely crystalline HfO₂ with an oxide layer of 75% Ba and 25% Lu", "family": "dipole layers between amorphous silica and largely crystalline hafnia", "design": {"dopant": "Ba", "codopant": "Lu", "share": 25}, "added_cations_1e14_per_cm2": {"Ba": 5.44, "Lu": 1.81}, "method": "Learned potentials made this structure. NEP89 quenched the two films, and PET-MAD relaxed them, and then, with every mass set to 25 u, melted the middle of the stack at 5000 K, held it at 3200 K for 4.5 ps, cooled it to 1400 K in 9 ps and then to 100 K, and relaxed it. r²SCAN at 500 eV (PAW, Γ point, dipole correction) then relaxed it for up to 12 steps, towards 0.12 eV/Å. Atoms tagged 0 stayed where the potentials put them, and those tagged 2 moved as one body. The undoped stacks' and crystalline oxides' values were calculated beforehand in the DFT code, with the same PAW files. A threshold shift is the vacuum step of a blank, which is the same stack with a layer of HfO₂, less this stack's.", "check_against_measurements": "This method missed its check: for six elements, differences between mean shifts were 0.32 V off, where 0.25 was allowed and predicting no change gives 0.44. That supports a large change's direction, and not its size. The other quantities are unchecked. No measured shift was compared for Ba. No measured shift was compared for Lu.", "limits": "There is no silicon channel, gate metal or fixed charge, and the layer was put at the interface by hand. The potentials have no explicit long-range electrostatics. PET-MAD's energies favour large dipoles more than r²SCAN's do, so it probably exaggerates differences between layers. The slab's free faces can set its gap. The melt's height is fixed by an assumed volume for each oxide, which the added thickness mostly repeats.", "note": "This is one small glass. Its step scatters from glass to glass by 0.6 to 1.2 V, depending on the layer, so only the mean of many is a prediction. A state's shares are as the DFT code divides it among the atoms, and another division would give other shares.", "zero_of_the_shifts": "The blank only adds HfO₂ to HfO₂, which should shift nothing, yet its vacuum step lies 0.26 ± 0.05 V from that of the stack with no layer, for an unknown cause. So the zero of these shifts is unsure by about that much, and those from the blank were mostly more negative than the measured ones.", "threshold_shift_of_all_cells_V": {"mean": -1.091, "standard_error": 0.083, "cells": 128, "mean_from_the_stack_with_no_layer": -0.827}, "r2SCAN": {"vacuum_step_hafnia_less_silica_eV": -0.439, "slab_gap_eV": 4.198, "highest_filled_state_shares": {"Si": 0.0, "O": 0.91, "Hf": 0.02, "Ba": 0.06, "Lu": 0.01}, "lowest_empty_state_shares": {"Si": 0.01, "O": 0.41, "Hf": 0.57, "Ba": 0.01, "Lu": 0.0}, "threshold_shift_V": -1.041, "largest_force_left_eV_per_angstrom": 0.1, "dopants": {"Ba": {"effective_coordination_number": 5.77, "oxygen_bond_angstrom": 2.715, "share_of_its_oxygens_on_Si": 0.43, "share_of_its_oxygens_on_Hf": 0.63}, "Lu": {"effective_coordination_number": 4.94, "oxygen_bond_angstrom": 2.154, "share_of_its_oxygens_on_Si": 0.3, "share_of_its_oxygens_on_Hf": 0.7}}, "Si_O_Si_bridges": 44, "oxygens_on_one_Si": 8, "O_O_bonds": 0}, "structure_from_the_learned_potentials": {"cell_angstrom": [10.5, 10.5, 30.0], "elements": "Si O Si O O O O O O Si O O Si O O O Si O O O Si O O O Si O O O O O Si O Si Si Si Si Si Si O O O O O Si Si O O O Si O O Si O Si Si O O Si O Si O O O O Si O O O O O Si O O Hf O O O O O O O O Hf Hf O Hf O O Hf O O O O O O O O O Hf Hf Hf Hf Hf Hf Hf O Hf O O O O O Hf Hf Hf Hf O O O Hf O O O Hf O O O Hf O O O O O Hf Hf O O O O Hf O Hf O O Ba O O O O Ba O O Ba O Ba O Ba Lu Ba O Lu", "tags": "00101001100001000111111100000101000011100011011011010110011001000110111021122122111211212121211222121211122111121121221122221122221212211212122111111111111111111", "positions_angstrom": [[4.132, 8.754, 6.15], [2.688, 8.373, 5.449], [2.06, 8.915, 14.184], [7.721, 10.191, 6.512], [7.189, 9.686, 11.672], [3.812, 10.216, 6.758], [1.936, 1.716, 6.269], [4.346, 2.042, 10.47], [3.369, 7.854, 10.191], [5.612, 3.394, 6.862], [0.353, 2.418, 8.359], [10.269, 0.332, 6.865], [8.254, 7.881, 8.686], [5.538, 5.912, 12.674], [8.756, 3.938, 8.121], [3.432, 5.638, 8.569], [9.342, 2.672, 8.952], [1.661, 2.036, 10.692], [2.33, 8.503, 12.597], [6.548, 3.012, 11.082], [1.351, 5.601, 11.72], [4.632, 4.638, 10.572], [9.523, 2.843, 10.531], [10.401, 1.584, 12.627], [0.407, 1.832, 6.82], [3.043, 1.366, 8.538], [9.001, 9.326, 8.669], [4.945, 4.82, 6.439], [0.233, 7.231, 5.77], [8.938, 0.488, 14.492], [9.237, 6.753, 6.208], [1.474, 6.067, 10.146], [8.638, 3.799, 6.494], [2.546, 6.866, 9.194], [3.883, 5.871, 7.014], [1.753, 7.31, 6.296], [10.073, 0.154, 13.377], [6.075, 2.664, 12.683], [2.912, 10.318, 10.719], [9.83, 2.774, 5.993], [2.514, 5.866, 6.118], [5.71, 3.415, 8.467], [0.701, 4.084, 11.935], [3.343, 8.93, 11.421], [7.04, 8.724, 6.292], [4.64, 3.462, 12.932], [1.29, 7.722, 14.999], [8.46, 1.379, 8.474], [5.293, 3.273, 10.038], [0.945, 10.144, 14.082], [4.424, 7.41, 7.038], [8.348, 8.563, 11.782], [5.634, 8.903, 5.488], [4.393, 4.937, 12.174], [0.382, 2.587, 11.471], [9.16, 6.843, 7.831], [8.917, 5.226, 5.781], [2.966, 1.294, 10.125], [8.249, 7.637, 10.322], [3.354, 1.25, 6.97], [6.888, 8.104, 7.814], [9.653, 9.476, 12.268], [7.098, 3.296, 6.197], [4.581, 2.198, 6.458], [8.854, 0.055, 7.624], [4.766, 9.156, 12.136], [5.748, 1.089, 12.84], [1.863, 7.658, 7.915], [8.16, 7.441, 12.913], [2.857, 5.462, 12.359], [6.005, 9.994, 12.745], [8.114, 7.74, 5.546], [9.198, 1.575, 24.497], [6.865, 1.377, 19.018], [7.959, 5.023, 20.888], [6.389, 1.573, 24.547], [9.199, 5.077, 24.495], [5.742, 10.086, 19.263], [1.459, 3.324, 22.736], [3.954, 8.574, 24.498], [3.291, 8.657, 20.825], [0.466, 3.112, 19.498], [9.512, 10.113, 20.317], [10.493, 10.322, 24.124], [6.296, 5.009, 16.86], [4.257, 3.259, 20.341], [3.949, 1.58, 24.493], [5.265, 5.031, 20.226], [7.826, 1.574, 23.024], [5.441, 1.595, 20.65], [3.99, 6.823, 22.538], [2.997, 3.525, 18.743], [9.205, 8.576, 24.498], [1.285, 2.822, 16.508], [8.07, 6.691, 18.76], [3.946, 5.077, 24.499], [6.388, 5.073, 24.549], [3.984, 3.331, 22.538], [7.613, 9.9, 15.759], [5.243, 6.824, 24.124], [6.955, 8.478, 18.827], [2.578, 5.075, 23.022], [6.706, 4.915, 18.741], [9.148, 6.798, 20.486], [3.952, 6.74, 20.383], [6.709, 3.324, 22.735], [10.496, 6.824, 24.12], [10.386, 8.288, 20.092], [7.21, 3.257, 13.623], [8.144, 3.399, 18.723], [8.301, 10.072, 18.714], [9.235, 3.323, 22.541], [9.278, 3.466, 20.396], [1.566, 4.949, 19.238], [7.826, 5.074, 23.024], [4.033, 0.054, 20.379], [9.238, 10.323, 22.54], [1.14, 5.075, 24.545], [7.074, 1.088, 16.921], [1.306, 4.7, 15.906], [1.139, 1.573, 24.551], [6.395, 8.576, 24.55], [6.712, 10.323, 22.732], [5.239, 3.324, 24.122], [8.986, 8.468, 15.773], [3.249, 0.342, 18.53], [6.714, 6.826, 22.737], [5.246, 10.322, 24.122], [1.462, 10.325, 22.736], [3.989, 10.321, 22.541], [5.376, 7.317, 19.117], [9.239, 6.826, 22.538], [8.331, 1.537, 20.667], [2.582, 8.575, 23.024], [2.575, 1.575, 23.025], [0.358, 0.26, 19.124], [2.804, 5.007, 20.942], [1.465, 6.826, 22.73], [7.895, 8.525, 20.873], [10.489, 3.323, 24.124], [10.108, 5.109, 14.881], [7.831, 8.574, 23.025], [1.146, 8.573, 24.547], [2.614, 6.705, 18.934], [3.835, 8.744, 17.359], [3.188, 5.105, 15.618], [6.395, 9.48, 14.227], [5.641, 3.014, 18.668], [2.82, 1.646, 20.874], [0.298, 8.291, 17.528], [0.676, 5.578, 17.541], [3.39, 9.27, 14.975], [4.507, 3.087, 16.303], [10.478, 5.316, 20.45], [5.408, 6.782, 14.955], [6.448, 8.651, 16.896], [8.178, 5.118, 11.836], [9.898, 7.111, 14.254], [8.629, 3.045, 15.764], [0.242, 6.504, 12.397], [1.651, 1.751, 18.425]]}, "structure_after_r2SCAN": {"cell_angstrom": [10.5, 10.5, 30.0], "elements": "Si O Si O O O O O O Si O O Si O O O Si O O O Si O O O Si O O O O O Si O Si Si Si Si Si Si O O O O O Si Si O O O Si O O Si O Si Si O O Si O Si O O O O Si O O O O O Si O O Hf O O O O O O O O Hf Hf O Hf O O Hf O O O O O O O O O Hf Hf Hf Hf Hf Hf Hf O Hf O O O O O Hf Hf Hf Hf O O O Hf O O O Hf O O O Hf O O O O O Hf Hf O O O O Hf O Hf O O Ba O O O O Ba O O Ba O Ba O Ba Lu Ba O Lu", "tags": "00101001100001000111111100000101000011100011011011010110011001000110111021122122111211212121211222121211122111121121221122221122221212211212122111111111111111111", "positions_angstrom": [[4.132, 8.754, 6.15], [2.688, 8.373, 5.449], [2.08, 8.764, 14.024], [7.721, 10.191, 6.512], [7.179, 9.748, 11.516], [3.812, 10.216, 6.758], [1.936, 1.716, 6.269], [4.516, 1.837, 10.408], [3.414, 7.903, 10.093], [5.612, 3.394, 6.862], [0.353, 2.418, 8.359], [10.269, 0.332, 6.865], [8.254, 7.881, 8.686], [5.473, 5.907, 12.427], [8.756, 3.938, 8.121], [3.432, 5.638, 8.569], [9.342, 2.672, 8.952], [1.851, 2.29, 10.658], [2.364, 8.404, 12.45], [6.533, 3.162, 11.07], [1.282, 5.663, 11.694], [4.337, 4.433, 10.54], [9.566, 2.813, 10.524], [10.654, 1.492, 12.474], [0.407, 1.832, 6.82], [3.043, 1.366, 8.538], [9.001, 9.326, 8.669], [4.945, 4.82, 6.439], [0.233, 7.231, 5.77], [9.02, 0.637, 14.283], [9.237, 6.753, 6.208], [1.467, 6.09, 10.122], [8.638, 3.799, 6.494], [2.546, 6.866, 9.194], [3.883, 5.871, 7.014], [1.753, 7.31, 6.296], [10.145, 0.135, 13.24], [6.078, 2.776, 12.662], [2.752, 10.353, 10.708], [9.83, 2.774, 5.993], [2.514, 5.866, 6.118], [5.71, 3.415, 8.467], [0.606, 4.153, 11.926], [3.344, 8.974, 11.318], [7.04, 8.724, 6.292], [4.605, 3.488, 12.938], [1.344, 7.51, 14.776], [8.46, 1.379, 8.474], [5.262, 3.227, 10.024], [0.923, 9.964, 13.999], [4.424, 7.41, 7.038], [8.3, 8.597, 11.707], [5.634, 8.903, 5.488], [4.284, 4.914, 12.114], [0.478, 2.639, 11.41], [9.16, 6.843, 7.831], [8.917, 5.226, 5.781], [3.016, 1.315, 10.123], [8.229, 7.624, 10.3], [3.354, 1.25, 6.97], [6.888, 8.104, 7.814], [9.633, 9.473, 12.161], [7.098, 3.296, 6.197], [4.581, 2.198, 6.458], [8.854, 0.055, 7.624], [4.751, 9.306, 12.018], [5.801, 1.195, 12.744], [1.863, 7.658, 7.915], [8.04, 7.517, 12.868], [2.762, 5.468, 12.369], [6.025, 10.11, 12.609], [8.114, 7.74, 5.546], [9.405, 1.815, 24.146], [6.996, 1.602, 18.746], [8.174, 5.286, 20.539], [6.596, 1.812, 24.196], [9.406, 5.317, 24.143], [5.905, 10.271, 18.984], [1.666, 3.564, 22.384], [4.161, 8.813, 24.147], [3.479, 8.881, 20.461], [0.65, 3.352, 19.104], [9.698, 10.389, 19.954], [10.7, 10.562, 23.772], [6.451, 5.314, 16.606], [4.43, 3.487, 20.005], [4.156, 1.82, 24.142], [5.451, 5.242, 19.977], [8.034, 1.814, 22.673], [5.603, 1.808, 20.328], [4.197, 7.063, 22.187], [3.196, 3.742, 18.38], [9.412, 8.815, 24.146], [1.413, 3.19, 16.137], [8.314, 6.937, 18.436], [4.153, 5.317, 24.147], [6.595, 5.313, 24.197], [4.191, 3.57, 22.187], [7.706, 10.114, 15.585], [5.45, 7.064, 23.773], [7.173, 8.687, 18.567], [2.785, 5.315, 22.671], [6.885, 5.214, 18.477], [9.401, 7.045, 20.14], [4.154, 6.94, 20.066], [6.916, 3.564, 22.383], [10.703, 7.064, 23.768], [10.601, 8.573, 19.757], [7.192, 3.37, 13.62], [8.343, 3.677, 18.382], [8.459, 10.322, 18.369], [9.442, 3.563, 22.189], [9.48, 3.721, 20.033], [1.775, 5.173, 18.856], [8.033, 5.314, 22.672], [4.182, 0.284, 20.035], [9.445, 10.562, 22.189], [1.347, 5.314, 24.194], [7.131, 1.304, 16.653], [1.467, 5.08, 15.513], [1.346, 1.813, 24.2], [6.602, 8.815, 24.198], [6.92, 10.563, 22.381], [5.446, 3.564, 23.77], [9.139, 8.722, 15.623], [3.423, 0.59, 18.176], [6.921, 7.065, 22.386], [5.453, 10.562, 23.771], [1.669, 10.564, 22.384], [4.196, 10.561, 22.19], [5.653, 7.453, 18.862], [9.446, 7.065, 22.186], [8.514, 1.781, 20.325], [2.788, 8.815, 22.673], [2.782, 1.814, 22.673], [0.496, 0.535, 18.69], [2.98, 5.232, 20.584], [1.672, 7.066, 22.379], [8.124, 8.774, 20.531], [10.696, 3.563, 23.773], [10.059, 5.246, 14.667], [8.038, 8.814, 22.674], [1.353, 8.812, 24.196], [2.864, 6.914, 18.577], [4.077, 8.921, 17.158], [3.387, 5.372, 15.318], [6.45, 9.612, 14.079], [5.847, 3.278, 18.392], [2.993, 1.887, 20.533], [0.584, 8.603, 17.245], [0.878, 5.868, 17.2], [3.387, 9.176, 14.81], [4.733, 3.391, 16.013], [10.698, 5.552, 20.078], [5.516, 6.993, 14.67], [6.592, 8.827, 16.657], [8.247, 5.129, 11.857], [9.808, 7.244, 14.161], [8.877, 3.213, 15.691], [0.153, 6.61, 12.272], [1.833, 2.015, 18.002]]}, "run_times": ["melt and quench of 2 cells with the learned potential PET-MAD, 64 runs (161 atoms): 1,954 to 5,116 s each on 4 vCPUs (AMD EPYC, Intel Xeon).", "r²SCAN relaxation, 128 runs (161 atoms): 110 to 1,022 s each on 16 vCPUs (AMD EPYC, Intel Xeon).", "HSE06 single point, 4 runs (161 atoms): 421 to 685 s each on 16 vCPUs (AMD EPYC, Intel Xeon)."]}